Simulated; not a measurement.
{"formula": "SrV4O9", "space_group": "P4/n", "property": "shifts of the vibrations at Γ with pressure", "method": {"name": "harmonic modes at Γ, from force constants by displacements in r²SCAN+U, in cells with 2% less and more volume, with the shape and atoms relaxed, in the same magnetic order", "program": "The DFT code, with our own scripts for the modes and their slopes", "known_error": "We haven't tested a magnet's slopes against measurement, but in 14 insulators without moments, half of 62 measured slopes, all under 10 cm⁻¹ per GPa, were met within 0.4."}, "notes": ["A Grüneisen parameter is −d ln ν/d ln V, and a slope is that times the frequency over the bulk modulus, both at zero pressure and 0 K.", "In our tests, two codes' Grüneisen parameters differed by up to 0.15 for lines above 170 cm⁻¹, and mostly by up to 0.4 for those from 90 to 150, and none under 90 was compared. For a line near 90 cm⁻¹ that pressure softens fast, they were −5.9 and −4.4.", "Polar modes are taken at their transverse frequencies.", "The remaining notes are on the crystal's structure and ground state.", "r²SCAN+U can choose the wrong magnetic order, or give one to a crystal that really has none.", "A U can give moments to a compound with one d electron that really has none, as it does the metal SrVO₃, and VO₂, whose ions really pair."], "caution": "The crystal's structure or ground state is in some doubt; see the notes after the results.", "values": {"highest_mode_slope_cm-1_per_GPa": -2.1, "highest_mode_gruneisen_parameter": -0.07, "least_gruneisen_parameter_of_modes_from_50_cm-1": -0.1, "modes": [{"frequency_cm-1": 99, "symmetry": "Eg", "allowed_in": "Raman", "gruneisen_parameter": 0.3, "slope_cm-1_per_GPa": 1.0, "kinetic_energy_and_motion": "Sr 56%, O 29%, V 15%"}, {"frequency_cm-1": 106, "symmetry": "Eu", "allowed_in": "infrared", "gruneisen_parameter": 0.6, "slope_cm-1_per_GPa": 1.6, "kinetic_energy_and_motion": "O 46%, V 42%"}, {"frequency_cm-1": 118, "symmetry": "Ag", "allowed_in": "Raman", "gruneisen_parameter": 0.6, "slope_cm-1_per_GPa": 1.8, "kinetic_energy_and_motion": "Sr 64%, V 20%, O 16%"}, {"frequency_cm-1": 122, "symmetry": "Bu", "allowed_in": "neither Raman nor infrared", "gruneisen_parameter": -0.1, "slope_cm-1_per_GPa": -0.5, "kinetic_energy_and_motion": "O 63%, V 37%"}, {"frequency_cm-1": 125, "symmetry": "Au", "allowed_in": "infrared", "gruneisen_parameter": 0.9, "slope_cm-1_per_GPa": 3.0, "kinetic_energy_and_motion": "O 67%, V 30%"}, {"frequency_cm-1": 137, "symmetry": "Bg", "allowed_in": "Raman", "gruneisen_parameter": 1.1, "slope_cm-1_per_GPa": 4.4, "kinetic_energy_and_motion": "O 55%, V 45%"}, {"frequency_cm-1": 154, "symmetry": "Eu", "allowed_in": "infrared", "gruneisen_parameter": 1.7, "slope_cm-1_per_GPa": 7.4, "kinetic_energy_and_motion": "Sr 59%, V 26%, O 16%"}, {"frequency_cm-1": 158, "symmetry": "Au", "allowed_in": "infrared", "gruneisen_parameter": 0.8, "slope_cm-1_per_GPa": 3.7, "kinetic_energy_and_motion": "Sr 75%"}, {"frequency_cm-1": 158, "symmetry": "Ag", "allowed_in": "Raman", "gruneisen_parameter": 1.4, "slope_cm-1_per_GPa": 6.3, "kinetic_energy_and_motion": "O 50%, Sr 27%, V 23%"}, {"frequency_cm-1": 167, "symmetry": "Eg", "allowed_in": "Raman", "gruneisen_parameter": 1.4, "slope_cm-1_per_GPa": 6.6, "kinetic_energy_and_motion": "V 39%, O 35%, Sr 25%"}, {"frequency_cm-1": 172, "symmetry": "Bu", "allowed_in": "neither Raman nor infrared", "gruneisen_parameter": 0.78, "slope_cm-1_per_GPa": 3.8, "kinetic_energy_and_motion": "V 58%, O 42%"}, {"frequency_cm-1": 179, "symmetry": "Bg", "allowed_in": "Raman", "gruneisen_parameter": 1.08, "slope_cm-1_per_GPa": 5.4, "kinetic_energy_and_motion": "O 63%, V 37%"}, {"frequency_cm-1": 198, "symmetry": "Eu", "allowed_in": "infrared", "gruneisen_parameter": 0.26, "slope_cm-1_per_GPa": 1.4, "kinetic_energy_and_motion": "O 82%, V 17%"}, {"frequency_cm-1": 205, "symmetry": "Ag", "allowed_in": "Raman", "gruneisen_parameter": 1.53, "slope_cm-1_per_GPa": 8.7, "kinetic_energy_and_motion": "O 80%, V 18%"}, {"frequency_cm-1": 207, "symmetry": "Eg", "allowed_in": "Raman", "gruneisen_parameter": 1.36, "slope_cm-1_per_GPa": 7.8, "kinetic_energy_and_motion": "O 69%, V 22%"}, {"frequency_cm-1": 217, "symmetry": "Bu", "allowed_in": "neither Raman nor infrared", "gruneisen_parameter": 0.26, "slope_cm-1_per_GPa": 1.6, "kinetic_energy_and_motion": "O 67%, V 33%"}, {"frequency_cm-1": 234, "symmetry": "Au", "allowed_in": "infrared", "gruneisen_parameter": 0.92, "slope_cm-1_per_GPa": 6.0, "kinetic_energy_and_motion": "O 73%, V 27%"}, {"frequency_cm-1": 238, "symmetry": "Eg", "allowed_in": "Raman", "gruneisen_parameter": 0.77, "slope_cm-1_per_GPa": 5.1, "kinetic_energy_and_motion": "O 48%, V 45%"}, {"frequency_cm-1": 244, "symmetry": "Bg", "allowed_in": "Raman", "gruneisen_parameter": 0.82, "slope_cm-1_per_GPa": 5.6, "kinetic_energy_and_motion": "O 79%, V 21%"}, {"frequency_cm-1": 254, "symmetry": "Eu", "allowed_in": "infrared", "gruneisen_parameter": 1.19, "slope_cm-1_per_GPa": 8.4, "kinetic_energy_and_motion": "O 75%, V 17%"}, {"frequency_cm-1": 260, "symmetry": "Bu", "allowed_in": "neither Raman nor infrared", "gruneisen_parameter": 1.26, "slope_cm-1_per_GPa": 9.1, "kinetic_energy_and_motion": "O 82%, V 18%"}, {"frequency_cm-1": 263, "symmetry": "Au", "allowed_in": "infrared", "gruneisen_parameter": 0.28, "slope_cm-1_per_GPa": 2.0, "kinetic_energy_and_motion": "O 54%, V 46%"}, {"frequency_cm-1": 267, "symmetry": "Ag", "allowed_in": "Raman", "gruneisen_parameter": 0.66, "slope_cm-1_per_GPa": 4.9, "kinetic_energy_and_motion": "O 53%, V 41%"}, {"frequency_cm-1": 286, "symmetry": "Bg", "allowed_in": "Raman", "gruneisen_parameter": 0.73, "slope_cm-1_per_GPa": 5.9, "kinetic_energy_and_motion": "O 59%, V 41%"}, {"frequency_cm-1": 290, "symmetry": "Eg", "allowed_in": "Raman", "gruneisen_parameter": 0.65, "slope_cm-1_per_GPa": 5.3, "kinetic_energy_and_motion": "O 73%, V 26%"}, {"frequency_cm-1": 310, "symmetry": "Au", "allowed_in": "infrared", "gruneisen_parameter": 0.61, "slope_cm-1_per_GPa": 5.2, "kinetic_energy_and_motion": "O 74%, V 23%"}, {"frequency_cm-1": 329, "symmetry": "Ag", "allowed_in": "Raman", "gruneisen_parameter": 0.16, "slope_cm-1_per_GPa": 1.5, "kinetic_energy_and_motion": "V 63%, O 37%"}, {"frequency_cm-1": 329, "symmetry": "Eu", "allowed_in": "infrared", "gruneisen_parameter": 0.47, "slope_cm-1_per_GPa": 4.3, "kinetic_energy_and_motion": "O 52%, V 48%"}, {"frequency_cm-1": 340, "symmetry": "Eg", "allowed_in": "Raman", "gruneisen_parameter": 0.3, "slope_cm-1_per_GPa": 2.9, "kinetic_energy_and_motion": "V 54%, O 45%"}, {"frequency_cm-1": 340, "symmetry": "Bg", "allowed_in": "Raman", "gruneisen_parameter": 0.45, "slope_cm-1_per_GPa": 4.2, "kinetic_energy_and_motion": "O 86%"}, {"frequency_cm-1": 343, "symmetry": "Au", "allowed_in": "infrared", "gruneisen_parameter": 0.52, "slope_cm-1_per_GPa": 4.9, "kinetic_energy_and_motion": "O 78%, V 22%"}, {"frequency_cm-1": 357, "symmetry": "Bu", "allowed_in": "neither Raman nor infrared", "gruneisen_parameter": 0.14, "slope_cm-1_per_GPa": 1.4, "kinetic_energy_and_motion": "O 75%, V 25%"}, {"frequency_cm-1": 375, "symmetry": "Bu", "allowed_in": "neither Raman nor infrared", "gruneisen_parameter": 0.33, "slope_cm-1_per_GPa": 3.4, "kinetic_energy_and_motion": "V 55%, O 45%"}, {"frequency_cm-1": 379, "symmetry": "Ag", "allowed_in": "Raman", "gruneisen_parameter": 0.2, "slope_cm-1_per_GPa": 2.1, "kinetic_energy_and_motion": "O 62%, V 38%"}, {"frequency_cm-1": 380, "symmetry": "Bg", "allowed_in": "Raman", "gruneisen_parameter": 0.15, "slope_cm-1_per_GPa": 1.6, "kinetic_energy_and_motion": "O 81%, V 19%"}, {"frequency_cm-1": 408, "symmetry": "Eg", "allowed_in": "Raman", "gruneisen_parameter": -0.03, "slope_cm-1_per_GPa": -0.4, "kinetic_energy_and_motion": "O 70%, V 30%"}, {"frequency_cm-1": 415, "symmetry": "Ag", "allowed_in": "Raman", "gruneisen_parameter": 0.19, "slope_cm-1_per_GPa": 2.2, "kinetic_energy_and_motion": "V 61%, O 39%"}, {"frequency_cm-1": 431, "symmetry": "Eu", "allowed_in": "infrared", "gruneisen_parameter": -0.03, "slope_cm-1_per_GPa": -0.4, "kinetic_energy_and_motion": "O 72%, V 28%"}, {"frequency_cm-1": 438, "symmetry": "Bg", "allowed_in": "Raman", "gruneisen_parameter": -0.03, "slope_cm-1_per_GPa": -0.4, "kinetic_energy_and_motion": "V 54%, O 46%"}, {"frequency_cm-1": 483, "symmetry": "Eu", "allowed_in": "infrared", "gruneisen_parameter": 0.41, "slope_cm-1_per_GPa": 5.5, "kinetic_energy_and_motion": "O 88%"}, {"frequency_cm-1": 492, "symmetry": "Eg", "allowed_in": "Raman", "gruneisen_parameter": 0.31, "slope_cm-1_per_GPa": 4.2, "kinetic_energy_and_motion": "O 77%, V 23%"}, {"frequency_cm-1": 493, "symmetry": "Bu", "allowed_in": "neither Raman nor infrared", "gruneisen_parameter": 0.2, "slope_cm-1_per_GPa": 2.7, "kinetic_energy_and_motion": "O 68%, V 32%"}, {"frequency_cm-1": 494, "symmetry": "Au", "allowed_in": "infrared", "gruneisen_parameter": -0.09, "slope_cm-1_per_GPa": -1.2, "kinetic_energy_and_motion": "O 71%, V 29%"}, {"frequency_cm-1": 513, "symmetry": "Bg", "allowed_in": "Raman", "gruneisen_parameter": 0.18, "slope_cm-1_per_GPa": 2.6, "kinetic_energy_and_motion": "O 63%, V 37%"}, {"frequency_cm-1": 529, "symmetry": "Ag", "allowed_in": "Raman", "gruneisen_parameter": 0.4, "slope_cm-1_per_GPa": 5.8, "kinetic_energy_and_motion": "O 99%"}, {"frequency_cm-1": 540, "symmetry": "Au", "allowed_in": "infrared", "gruneisen_parameter": 0.43, "slope_cm-1_per_GPa": 6.4, "kinetic_energy_and_motion": "O 84%, V 16%"}, {"frequency_cm-1": 544, "symmetry": "Eu", "allowed_in": "infrared", "gruneisen_parameter": 0.32, "slope_cm-1_per_GPa": 4.9, "kinetic_energy_and_motion": "O 68%, V 32%"}, {"frequency_cm-1": 560, "symmetry": "Eg", "allowed_in": "Raman", "gruneisen_parameter": 0.37, "slope_cm-1_per_GPa": 5.7, "kinetic_energy_and_motion": "O 93%"}, {"frequency_cm-1": 594, "symmetry": "Ag", "allowed_in": "Raman", "gruneisen_parameter": 0.35, "slope_cm-1_per_GPa": 5.8, "kinetic_energy_and_motion": "O 89%"}, {"frequency_cm-1": 648, "symmetry": "Eu", "allowed_in": "infrared", "gruneisen_parameter": 0.3, "slope_cm-1_per_GPa": 5.4, "kinetic_energy_and_motion": "O 93%"}, {"frequency_cm-1": 652, "symmetry": "Au", "allowed_in": "infrared", "gruneisen_parameter": 0.14, "slope_cm-1_per_GPa": 2.5, "kinetic_energy_and_motion": "O 77%, V 23%"}, {"frequency_cm-1": 680, "symmetry": "Bg", "allowed_in": "Raman", "gruneisen_parameter": 0.4, "slope_cm-1_per_GPa": 7.5, "kinetic_energy_and_motion": "O 92%"}, {"frequency_cm-1": 685, "symmetry": "Bu", "allowed_in": "neither Raman nor infrared", "gruneisen_parameter": 0.38, "slope_cm-1_per_GPa": 7.3, "kinetic_energy_and_motion": "O 83%, V 17%"}, {"frequency_cm-1": 690, "symmetry": "Eg", "allowed_in": "Raman", "gruneisen_parameter": 0.4, "slope_cm-1_per_GPa": 7.6, "kinetic_energy_and_motion": "O 86%"}, {"frequency_cm-1": 980, "symmetry": "Bg", "allowed_in": "Raman", "gruneisen_parameter": 0.01, "slope_cm-1_per_GPa": 0.3, "kinetic_energy_and_motion": "O 76%, V 24%; stretches V–O"}, {"frequency_cm-1": 982, "symmetry": "Eu", "allowed_in": "infrared", "gruneisen_parameter": -0.03, "slope_cm-1_per_GPa": -0.7, "kinetic_energy_and_motion": "O 76%, V 24%; stretches V–O"}, {"frequency_cm-1": 991, "symmetry": "Bu", "allowed_in": "neither Raman nor infrared", "gruneisen_parameter": 0.02, "slope_cm-1_per_GPa": 0.4, "kinetic_energy_and_motion": "O 75%, V 25%; stretches V–O"}, {"frequency_cm-1": 994, "symmetry": "Au", "allowed_in": "infrared", "gruneisen_parameter": -0.09, "slope_cm-1_per_GPa": -2.4, "kinetic_energy_and_motion": "O 75%, V 25%; stretches V–O"}, {"frequency_cm-1": 1000, "symmetry": "Eg", "allowed_in": "Raman", "gruneisen_parameter": -0.02, "slope_cm-1_per_GPa": -0.7, "kinetic_energy_and_motion": "O 75%, V 25%; stretches V–O"}, {"frequency_cm-1": 1035, "symmetry": "Ag", "allowed_in": "Raman", "gruneisen_parameter": -0.07, "slope_cm-1_per_GPa": -2.1, "kinetic_energy_and_motion": "O 74%, V 26%; stretches V–O"}], "bulk_modulus_GPa": 36, "percent_change_of_axes_for_1_percent_of_volume": {"a": 0.02, "c": 0.95}}, "structure": {"origin_choice": 2, "cell": {"a": 8.352, "c": 5.331}, "sites": [["Sr", "2c", 0.25, 0.25, 0.3546], ["V", "8g", 0.0373, 0.6589, 0.1205], ["O", "2a", 0.25, 0.75, 0], ["O", "8g", 0.0065, 0.6739, 0.4171], ["O", "8g", 0.0421, 0.1426, 0.0314]], "relaxed_in": "r²SCAN+U (U = 1 eV on V)", "starting_structure": "a measured one from the Crystallography Open Database"}, "ground_state": {"method": "r²SCAN+U", "program": "dft", "energy_above_hull_meV_per_atom": 17, "magnetic_order": "antiferromagnetic", "kind_of_order_is_decided_in_this_method": false}, "notes_on_the_results": {"notes": ["A separate calculation of its harmonic spectrum, by frozen waves, found no imaginary mode at its own wavevectors.", "The remaining notes are on the crystal's structure and ground state.", "The magnetic order is undecided, since the lowest states are too close to rank with confidence."]}, "run_times": {"this_property": ["r²SCAN+U relaxation in a fixed cell, 5 runs (28 atoms, 128 k-points, spin-polarised): from 59 s (2 steps) to 1.9 min (6 steps) on 16 vCPUs (AMD EPYC), summing to 7.4 min.", "r²SCAN+U finite-difference Γ-point phonons with their ground state, 3 runs (28 atoms, 54 k-points, spin-polarised): 35 to 42 min each on 16 vCPUs (AMD EPYC), summing to 1.9 h.", "Together these used 32 vCPU-hours."]}}